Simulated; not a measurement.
{"formula": "TlInSe2", "space_group": "I4/mcm", "property": "relaxed structure and ground state", "method": {"name": "revPBE+D3", "program": "dft", "in_general": "The crystal is relaxed with density functional theory in a plane-wave PAW code, using revPBE+D3, with spin. That is revPBE, a GGA functional, with the D3(BJ) correction for dispersion forces. DFT starts from a learned potential's guess (PET-MAD or PET-OMat) where that lies near the starting structure, and from the starting structure too where the guess goes far. A few collinear magnetic orders are tried wherever a moment survives, and the relaxation keeps the starting symmetry unless such an order lowers it. All this is at 0 K, for perfectly ordered crystals, without zero-point energy, spin–orbit coupling or a Hubbard U.", "caveats": ["Spin–orbit coupling, which is left out, may narrow or close this gap. In our tests on 202 insulators with thallium, pooled over methods from PBE and r²SCAN to hybrids and G₀W₀, it took 0.15 eV off the gap in the median, and up to 1.0."]}, "structure": {"cell": {"a": 7.986, "c": 6.853}, "sites": [["Tl", "4a", 0, 0, 0.25], ["In", "4b", 0, 0.5, 0.25], ["Se", "8h", 0.1773, 0.6773, 0]], "relaxed_in": "revPBE+D3", "starting_structure": "a measured one from the Crystallography Open Database", "before_relaxation": {"space_group": "I4/mcm", "cell": {"a": 8.064, "c": 6.833}, "sites": [["Tl", "4a", 0, 0, 0.25], ["In", "4b", 0, 0.5, 0.25], ["Se", "8h", 0.174, 0.674, 0]]}}, "values": {"volume_Å3_per_atom": 27.31, "density_g_per_cm3": 7.25, "formation_energy_eV_per_atom": -0.522, "band_gap_eV": 0.58, "least_direct_gap_eV": 0.58, "magnetic_order": "none"}, "measured": ["Measured at an unlisted temperature: a = 8.064 Å and c = 6.833 Å (Banys et al., Materials Letters 9, 269, 1990; COD 1537727). The relaxed volume is 1.6% smaller. In the measured cell, the relaxed fractional coordinates put every atom within 0.04 Å of its measured place."], "notes_on_the_results": {"notes": ["Relaxed TlInSe₂: space group I4/mcm, 8 atoms in the primitive cell, 27.31 Å³ per atom, 7.25 g/cm³", "Neighbours: Tl has 8 Se at 3.40 Å and 2 Tl at 3.43 Å. In has 4 Se at 2.63 Å [InSe₄ tetrahedron, angles 99 to 115°]. Se has 2 In at 2.63 Å (81° apart) and 4 Tl at 3.40 Å. The shortest In–In distance is 3.43 Å and Tl–In 3.99 Å.", "Formation energy: −0.522 eV per atom, from hcp Tl (space group P6_3/mmc), fcc In (space group Fm-3m, not its usual form) and trigonal Se (space group P3_121).", "Magnetism: no moments survive from a start with parallel spins.", "Band gap (revPBE+D3): 0.58 eV, direct, at the zone-boundary point k = (1, 0, 0). Spin–orbit coupling, which is left out, may narrow or close this gap. In our tests on 202 insulators with thallium, pooled over methods from PBE and r²SCAN to hybrids and G₀W₀, it took 0.15 eV off the gap in the median, and up to 1.0. Here k is in the reciprocal axes of the conventional cell."]}, "run_times": {"this_calculation": ["revPBE+D3 single point (8 atoms, 45 k-points, spin-polarised): 10 s on 4 vCPUs (Intel Xeon).", "revPBE+D3 relaxation, 3 runs (8 atoms): from 8 s (192 k-points, 2 steps) to 20 s (45 k-points, 7 steps) on 4 vCPUs, summing to 40 s.", "revPBE+D3 single point with band energies, 2 runs (8 atoms, 5×5×5 k-mesh): 9 s (bands at 3 k-points) and 20 s (bands at 59 k-points) on 4 vCPUs.", "s-dftd3, D3 dispersion energies at several volumes (8 atoms): 1 s on 4 vCPUs (AMD EPYC).", "Together these used 5.3 vCPU-minutes."]}}